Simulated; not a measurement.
{"formula": "NaUO2(BO3)", "space_group": "Pbcm", "property": "band gap", "method": {"name": "HSE06, without phonons or spin–orbit coupling, but for the values that name the coupling", "program": "dft"}, "notes": ["The change that spin–orbit coupling makes to the gap is from HSE06 made self-consistent with it."], "values": {"band_gap_eV": 3.92, "gap_type": "direct", "valence_top_at": "Γ", "conduction_bottom_at": "Γ", "least_direct_gap_eV": 3.92, "band_gap_with_spin_orbit_eV": 3.76, "least_direct_gap_with_spin_orbit_eV": 3.76}, "structure": {"cell": {"a": 5.819, "b": 10.651, "c": 6.869}, "sites": [["Na", "4c", 0.1064, 0.25, 0], ["U", "4d", 0.4, 0.5662, 0.25], ["B", "4d", 0.2964, 0.8513, 0.25], ["O", "4d", 0.16, 0.4576, 0.25], ["O", "4d", 0.1773, 0.741, 0.25], ["O", "4d", 0.3525, 0.1724, 0.25], ["O", "8e", 0.3666, 0.5887, 0.5826]], "relaxed_in": "r²SCAN", "starting_structure": "a measured one from the Crystallography Open Database"}, "ground_state": {"method": "r²SCAN", "program": "dft", "energy_above_hull_meV_per_atom": 0, "band_gap_eV": 2.28, "band_gap_with_spin_orbit_eV": 2.1, "magnetic_order": "none"}, "notes_on_the_results": {"notes": ["A uranyl group also absorbs light from about 2.5 eV (Skrodzki et al., 2018, Sci. Rep. 8, 11629), by an excitation within the group, which a band gap leaves out."]}, "run_times": {"this_property": ["HSE06 single point with band energies, 2 runs (32 atoms): 85 s (12 k-points, bands at 2 k-points) and 3.3 min (24 k-points, bands at 4 k-points) on 16 vCPUs (AMD EPYC).", "HSE06+SOC single point with band energies (32 atoms, 12 k-points, bands at 2 k-points): 9.1 min on 32 vCPUs (AMD EPYC).", "Together these used 6.1 vCPU-hours."]}}